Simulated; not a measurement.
{"formula": "Mg2Ag5", "space_group": "C2/c", "property": "electric field gradients and quadrupole couplings", "method": {"name": "r²SCAN", "program": "dft", "known_error": "In our tests on 74 crystals, 83 quadrupole couplings of various elements lay typically 10% from the measured ones, and within 25% four times in five, though small ones can be far off."}, "caution": "Some of these results are doubtful; see the notes after them.", "values": {"sites": null}, "structure": {"cell": {"a": 13.083, "b": 4.968, "c": 7.598, "beta": 94.09}, "sites": [["Mg", "8f", 0.0774, 0.1851, 0.1044], ["Ag", "4e", 0, 0.6796, 0.25], ["Ag", "8f", 0.1416, 0.3218, 0.4625], ["Ag", "8f", 0.2128, 0.176, 0.8193]], "relaxed_in": "r²SCAN", "starting_structure": "a calculated one from the Alexandria database"}, "ground_state": {"method": "r²SCAN", "program": "dft", "energy_above_hull_meV_per_atom": 22, "magnetic_order": "none"}, "notes_on_the_results": {"notes": ["The gradients are for atoms at rest. Vzz is the tensor's principal value of largest size, in 10²¹ V/m², and η its asymmetry. C_Q is the size of eQVzz/h, for ²⁵Mg, which has spin 5/2 and Q = +199 mb (Stone, IAEA, INDC(NDS)-0833, 2021). A site's number counts its element's sites in the structure's order. None is given as a value, since a gradient at Mg didn't settle.", "The gradient at Mg didn't settle, since its Vzz of about −0.20 changes by 0.07 on a coarser mesh of k-points.", "Vzz at other sites: Ag1 −3.88, Ag2 +1.60, Ag3 −2.26.", "At another element's site that isn't called unsure, a coarser mesh of k-points may change the gradient by up to a quarter, or by 0.04 × 10²¹ V/m² where it is small."]}, "run_times": {"this_property": ["r²SCAN single point with electric field gradients, 2 runs (14 atoms): 16 s (384 k-points) and 25 s (800 k-points) on 16 vCPUs (AMD EPYC)."]}}